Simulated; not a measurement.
{"material": "amorphous Ti₇₀Zr₂₂Cu₈", "family": "amorphous metals", "design": {"base": "Ti", "second": "Zr", "second_percent": 22, "third": "Cu", "third_percent": 8, "fourth": null, "fourth_percent": 0}, "nominal_atomic_percent": {"Cu": 8.0, "Ti": 70.0, "Zr": 22.0}, "method": "One cell of this glass, which learned potentials quenched from the melt and DFT then relaxed. One cell's values scatter about the glass's. So fast a quench leaves more disorder than a real glass has, and the composition may really crystallise or unmix. VASP then calculated the cells in r²SCAN at one k-point, without spin. A cell counts as relaxed if no force is over 0.15 eV/Å. For the moduli, our DFT code relaxed the atoms of this cell further, to a tolerance of 0.01 eV/Å, in r²SCAN at one k-point, at VASP's volume and with spin treated as in VASP. No atom moved by more than 0.06 Å. Our DFT code then relaxed the atoms again under each of six strains, at ±1%. A cell gives no moduli if an atom then moves by over 0.15 Å. One k-point is coarse for a metal, so a finer mesh could move the moduli either way. The moduli are Voigt's averages, an upper bound. Neighbours are counted within the mean of their solid-angle shells, and their means are over the atoms. The mean bond length averages each kind of bond's median. The formation energy is from the elements' crystals and molecules, whose runs had their own cutoff and k-meshes, with no correction.", "check_against_measurements": {"summary": "Against measurements on amorphous metals, this method's mean error, and its root-mean-square error in a change, were: density 3% high and 9% (31 cases); Young's modulus 9% low and 17% (58 cases, and 2 with no value). Over amorphous materials of all sorts, they were 1% high and 2% for 50 bond lengths, and 1% high and 13% for 53 coordination numbers. No formation energy or thermal conductivity was compared. Magnetisations were compared almost only for alloys rich in Fe, Co and Ni. The spins start parallel, so a dilute alloy can keep a moment here and really be no ferromagnet, as Co₄₅Y₅₅ did, with 0.12 T. Moduli for which DFT relaxed the atoms under strain, as here, weren't compared with measurements. In those that were, a learned potential proposed how the atoms shift, which relaxes them less fully, and so gives stiffer values. So this record's method is probably further below measured moduli, on average, than that comparison shows.", "properties": {"density": {"bar": "missed, with an error in a change of 9%, against a bar of 5.5% and 80% for predicting no change", "least_change_taken_as_resolved": "10%"}, "Young's modulus": {"bar": "unchecked", "least_change_taken_as_resolved": "22%"}}}, "atoms_in_the_cell": {"Cu": 8, "Ti": 70, "Zr": 22}, "density_g_per_cm3": 5.35, "youngs_modulus_gpa": 77.213, "mean_coordination": 11.96, "mean_bond_length_angstrom": 2.927, "formation_energy_ev_per_atom": 0.109, "bulk_modulus_gpa": 103.137, "shear_modulus_gpa": 28.073, "failures": [], "structure_from_the_learned_potential": {"cubic_cell_side_angstrom": 12.206, "positions_angstrom": {"Cu": [[11.492, 3.953, 10.549], [4.992, 9.359, 9.389], [3.945, 4.903, 9.489], [6.433, 4.996, 4.1], [1.24, 5.268, 11.79], [2.192, 8.921, 0.554], [11.621, 1.941, 5.267], [7.399, 6.817, 6.889]], "Ti": [[11.415, 5.786, 3.428], [11.929, 0.209, 1.116], [9.372, 1.975, 6.316], [3.699, 5.865, 4.283], [9.397, 1.485, 3.395], [6.374, 3.148, 11.954], [5.702, 5.823, 11.807], [8.611, 5.066, 11.484], [9.393, 3.217, 9.401], [8.537, 6.464, 4.273], [0.173, 12.187, 3.986], [10.426, 8.417, 3.353], [5.628, 10.272, 4.594], [3.48, 4.031, 11.852], [2.063, 1.334, 5.851], [0.888, 2.706, 0.362], [2.674, 11.176, 4.182], [6.178, 9.211, 7.074], [7.218, 2.005, 8.059], [6.706, 1.708, 2.022], [5.5, 0.402, 11.725], [5.881, 7.525, 4.883], [3.844, 3.184, 4.542], [1.997, 1.771, 2.901], [1.564, 2.954, 9.728], [12.123, 1.129, 7.695], [8.166, 9.342, 5.147], [5.552, 11.275, 1.766], [9.49, 8.32, 7.252], [11.741, 2.631, 2.716], [5.747, 11.822, 9.027], [9.645, 5.972, 8.842], [1.498, 7.18, 3.588], [9.855, 8.513, 10.015], [7.24, 11.931, 6.338], [1.501, 6.246, 6.262], [9.968, 11.497, 11.138], [7.778, 1.022, 10.628], [10.78, 6.27, 5.98], [3.668, 10.647, 11.058], [4.989, 4.233, 2.125], [11.049, 4.547, 0.952], [9.605, 0.682, 8.596], [10.169, 11.098, 2.834], [11.822, 1.266, 10.46], [0.413, 7.051, 1.198], [6.335, 6.75, 2.067], [1.172, 11.144, 6.571], [9.905, 3.936, 4.562], [11.055, 6.354, 11.151], [7.514, 11.881, 3.646], [8.528, 4.544, 6.84], [3.485, 6.448, 1.301], [0.686, 9.838, 2.586], [2.645, 11.558, 1.408], [7.132, 2.569, 4.724], [1.002, 3.914, 4.815], [7.113, 10.376, 11.154], [1.911, 4.563, 2.314], [9.693, 6.704, 1.49], [1.311, 5.774, 9.264], [4.099, 1.824, 1.25], [0.539, 8.132, 10.715], [7.974, 7.835, 12.054], [8.202, 11.856, 0.969], [2.481, 0.972, 11.364], [11.881, 7.596, 8.117], [2.314, 0.271, 8.761], [4.795, 0.714, 3.787], [5.399, 8.676, 0.16]], "Zr": [[3.893, 8.945, 2.626], [0.845, 10.858, 11.261], [8.248, 4.232, 2.104], [4.297, 6.949, 7.765], [6.673, 4.562, 9.316], [8.25, 10.467, 8.577], [6.956, 7.588, 9.506], [12.046, 8.939, 5.49], [3.397, 7.339, 10.769], [4.965, 1.522, 6.51], [4.534, 2.213, 9.553], [2.709, 3.817, 7.279], [3.983, 10.996, 6.946], [3.054, 8.571, 5.54], [11.46, 10.499, 8.629], [11.675, 4.01, 7.517], [2.218, 9.067, 8.583], [7.649, 9.226, 2.346], [5.576, 4.606, 6.524], [10.195, 11.43, 5.915], [9.759, 2.103, 0.265], [10.663, 9.326, 0.581]]}}, "structure_relaxed_by_dft": {"cubic_cell_side_angstrom": 12.211, "positions_angstrom": {"Cu": [[11.512, 4.098, 10.579], [5.139, 9.253, 9.427], [3.886, 4.784, 9.652], [6.873, 5.214, 3.821], [1.084, 5.346, 11.827], [2.007, 9.097, 0.43], [11.376, 2.061, 5.264], [7.295, 6.846, 7.053]], "Ti": [[11.375, 5.63, 3.381], [12.015, 0.136, 1.185], [9.025, 1.978, 6.217], [3.77, 5.9, 4.228], [9.364, 1.565, 3.354], [6.121, 3.184, 11.714], [5.63, 5.943, 11.761], [8.338, 5.214, 11.512], [9.321, 3.184, 9.491], [8.774, 6.651, 4.764], [0.228, 0.102, 4.125], [10.622, 8.246, 3.101], [5.611, 10.186, 4.543], [3.258, 4.089, 11.928], [2.032, 1.323, 5.889], [0.839, 2.563, 0.335], [2.751, 11.241, 4.165], [6.038, 9.031, 6.992], [7.074, 2.072, 8.152], [6.833, 1.623, 1.693], [5.477, 0.374, 11.742], [6.059, 7.484, 4.721], [3.735, 3.154, 4.465], [2.03, 1.776, 2.786], [1.527, 2.88, 9.677], [11.961, 0.967, 7.576], [8.276, 9.338, 5.415], [5.766, 11.052, 1.687], [9.641, 8.065, 7.449], [11.722, 2.603, 2.668], [5.818, 11.733, 9.085], [10.188, 5.966, 9.154], [1.439, 7.133, 3.646], [9.94, 8.609, 10.149], [7.213, 11.847, 6.342], [1.688, 6.124, 6.233], [10.062, 11.607, 11.05], [7.734, 1.092, 10.685], [11.067, 6.127, 6.098], [3.661, 10.774, 10.921], [5.029, 4.303, 2.174], [11.132, 4.463, 0.838], [9.336, 0.622, 8.482], [10.286, 11.12, 3.004], [11.688, 1.39, 10.341], [0.471, 7.175, 1.352], [6.076, 7.103, 1.981], [1.22, 11.046, 6.555], [9.653, 4.038, 4.625], [10.492, 6.713, 12.015], [7.484, 12.013, 3.64], [8.747, 4.67, 7.137], [3.413, 6.481, 1.34], [0.723, 9.909, 2.741], [2.709, 11.597, 1.331], [6.966, 2.609, 4.369], [0.988, 3.819, 4.792], [7.307, 10.539, 11.136], [1.89, 4.539, 2.296], [8.901, 6.537, 2.067], [1.363, 5.634, 9.175], [4.171, 1.935, 1.236], [0.321, 7.716, 10.735], [8.036, 8.153, 0.105], [8.444, 11.692, 1.047], [2.621, 1.085, 11.345], [0.06, 7.659, 8.003], [2.291, 0.276, 8.685], [4.851, 0.633, 3.574], [5.325, 8.81, 12.1]], "Zr": [[3.794, 9.005, 2.521], [0.92, 10.93, 10.962], [8.368, 3.943, 1.945], [4.259, 6.832, 7.907], [6.592, 4.68, 9.223], [8.152, 10.205, 8.446], [7.275, 7.543, 9.688], [11.88, 8.888, 5.49], [3.172, 7.393, 10.833], [5.046, 1.507, 6.316], [4.496, 2.113, 9.393], [2.824, 3.77, 7.236], [4.09, 11.038, 6.933], [3.13, 8.572, 5.498], [11.356, 10.476, 8.533], [11.655, 3.795, 7.575], [2.436, 9.191, 8.593], [7.773, 9.218, 2.679], [5.748, 4.623, 6.23], [10.146, 11.485, 5.917], [9.836, 2.013, 0.276], [10.864, 9.496, 0.571]]}}, "run_times": ["tight r²SCAN relaxation in our DFT code, 6 runs (100 atoms): 103 to 229 s each on 16 vCPUs (AMD EPYC, Intel Xeon).", "r²SCAN relaxations in our DFT code at a strain of each sign, 23 runs (100 atoms): 111 to 336 s each on 16 vCPUs (AMD EPYC, Intel Xeon)."]}